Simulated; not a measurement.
{"formula": "Sr2InMoO6", "space_group": "I4/mmm", "property": "altermagnetism and spin splitting", "method": {"name": "r²SCAN+U (U = 2.7 eV on Mo)", "program": "dft", "known_error": "Its classing of a given order agreed with a second analysis for all 137 antiferromagnets in our tests, so it is as sure as the calculated order and structure."}, "notes": ["In the calculated order, spins are opposed in half of the Mo–Mo pairs at 5.73 Å and in all at 5.80 Å. The real crystal's pattern can be another.", "The remaining notes are on the crystal's structure and ground state.", "The gap in r²SCAN+U may be too narrow, but a U on Mo or W can also open a gap in a crystal that is really a metal.", "r²SCAN+U can choose the wrong magnetic order, or give one to a crystal that really has none.", "A U can give moments to a compound with one d electron that really has none, as it does the metal SrVO₃, and VO₂, whose ions really pair."], "structure": {"cell": {"a": 5.798, "c": 8.01}, "sites": [["Sr", "4d", 0, 0.5, 0.25], ["In", "2a", 0, 0, 0], ["Mo", "2b", 0, 0, 0.5], ["O", "4e", 0, 0, 0.2642], ["O", "8h", 0.2572, 0.2572, 0]], "relaxed_in": "r²SCAN+U (U = 2.7 eV on Mo)", "starting_structure": "a calculated one from the Alexandria database"}, "values": {"is_altermagnet": false, "largest_spin_moment_within_a_sphere_μB": 0.51}, "ground_state": {"method": "r²SCAN+U", "program": "dft", "energy_above_hull_meV_per_atom": 48, "magnetic_order": "antiferromagnetic"}, "notes_on_the_results": {"notes": ["It isn't an altermagnet, since a translation takes one spin's atoms to the other's, which makes the two spins' bands the same at every k-point. None of the orders that were searched is one."]}}